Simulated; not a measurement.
{"formula": "NaAlH3BP2O10", "space_group": "C2/c", "property": "phonon spectrum", "method": {"name": "harmonic phonons by finite displacements in r²SCAN", "program": "Our DFT code for the forces and phonopy 4.13 for the interpolation, with our own scripts for the force constants and sums", "known_error": "In our tests of r²SCAN, 11 of 136 crystals with a measured structure had an imaginary mode, and in 7 crystals whose lowest mode was at 20i to 73i cm⁻¹, VASP's lay within 9 cm⁻¹ of it."}, "notes": ["The force constants are from frozen waves at 6 distinct wavevectors, on a superlattice that is at least 13 Å across.", "The LO–TO splitting is from Born charges and ε∞ found by perturbation theory in our DFT code with r²SCAN.", "The optical frequencies at Γ are without the shift of the longitudinal modes.", "The zone's boundary is listed only where a wave doubles the cell.", "The dispersion's lines are in the reciprocal axes of the conventional cell, and run from Γ up to the wave that doubles the primitive cell. A point with * is interpolated, which is least sure for the lowest branches, and can make a real mode imaginary. At ζ = 0 the longitudinal modes have their shift for that direction. Only the lowest and the highest modes are listed, and … stands for the rest.", "A negative frequency is an imaginary one.", "Wavevectors q are in the reciprocal axes of the conventional cell.", "The remaining notes are on the crystal's structure and ground state.", "The gap in r²SCAN is typically 20 to 30% too narrow, by our tests."], "caution": "Some of these results are doubtful; see the notes after them.", "values": {"has_imaginary_modes": true, "most_imaginary_frequency_cm-1": -549, "most_imaginary_at": "Γ", "highest_frequency_cm-1": 3584, "optical_frequencies_at_gamma_cm-1": [-549, -476, 121, 130, 141, 143, 148, 152, 155, 162, 163, 173, 176, 189, 195, 196, 200, 202, 217, 219, 220, 227, 239, 261, 261, 296, 306, 310, 317, 325, 331, 332, 356, 356, 368, 375, 393, 405, 413, 430, 430, 432, 453, 463, 472, 481, 498, 505, 506, 508, 525, 528, 533, 544, 566, 576, 588, 593, 599, 607, 610, 617, 625, 642, 661, 667, 671, 678, 695, 755, 760, 886, 900, 951, 953, 971, 973, 1014, 1019, 1033, 1044, 1050, 1051, 1085, 1111, 1115, 1119, 1124, 1127, 1147, 1160, 1164, 1203, 1220, 1224, 1249, 1267, 1308, 1318, 1527, 1532, 3563, 3564, 3570, 3571], "highest_longitudinal_frequency_at_gamma_cm-1": 3583, "frequencies_at_zone_boundary_cm-1": {"q = (1/2, 1/2, 0)": [-506, -415, 87, 112, 113, 121, 128, 136, 144, 146, 149, 151, 159, 162, 172, 172, 174, 186, 191, 201, 206, 221, 223, 227, 232, 235, 269, 276, 289, 290, 296, 315, 322, 328, 345, 353, 371, 372, 385, 391, 402, 404, 424, 431, 434, 441, 470, 475, 486, 487, 501, 501, 515, 515, 527, 546, 557, 565, 572, 579, 582, 600, 608, 612, 623, 641, 663, 673, 673, 679, 679, 721, 748, 755, 891, 894, 952, 955, 974, 988, 1015, 1028, 1037, 1040, 1048, 1081, 1104, 1107, 1118, 1121, 1126, 1145, 1148, 1150, 1183, 1196, 1238, 1248, 1261, 1269, 1304, 1351, 1528, 1534, 3565, 3566, 3573, 3578], "q = (1/2, 1/2, 1/2)": [-499, -357, 87, 95, 108, 110, 129, 132, 140, 141, 150, 160, 164, 169, 172, 173, 178, 188, 200, 203, 213, 215, 229, 230, 236, 243, 258, 263, 274, 289, 303, 325, 332, 332, 347, 348, 376, 377, 381, 388, 391, 405, 406, 422, 433, 444, 464, 477, 486, 491, 495, 505, 516, 527, 532, 544, 553, 568, 574, 578, 595, 596, 602, 615, 639, 643, 648, 659, 671, 684, 688, 713, 750, 752, 887, 898, 939, 970, 975, 985, 1016, 1024, 1034, 1041, 1054, 1062, 1103, 1108, 1125, 1128, 1139, 1141, 1144, 1162, 1175, 1193, 1231, 1254, 1264, 1272, 1314, 1344, 1528, 1537, 3565, 3566, 3573, 3578], "q = (1, 0, 0)": [-493, -446, 86, 99, 118, 130, 133, 133, 138, 157, 158, 158, 162, 170, 172, 184, 184, 190, 190, 201, 210, 211, 220, 230, 238, 253, 260, 273, 274, 280, 296, 302, 319, 320, 344, 360, 365, 370, 371, 392, 398, 407, 413, 430, 431, 452, 459, 472, 474, 485, 511, 519, 523, 538, 542, 543, 543, 551, 572, 577, 588, 594, 595, 610, 619, 639, 643, 649, 670, 695, 711, 717, 743, 793, 886, 888, 960, 961, 968, 994, 1022, 1024, 1040, 1043, 1053, 1067, 1089, 1106, 1117, 1118, 1134, 1139, 1144, 1160, 1163, 1231, 1245, 1251, 1257, 1282, 1304, 1349, 1529, 1530, 3562, 3573, 3574, 3581], "q = (1, 0, 1/2)": [-435, -435, 121, 121, 130, 130, 141, 141, 147, 147, 157, 157, 164, 164, 169, 169, 184, 184, 193, 193, 206, 206, 223, 223, 255, 255, 256, 256, 284, 284, 291, 291, 317, 317, 343, 343, 373, 373, 399, 399, 404, 404, 419, 419, 426, 426, 472, 472, 480, 480, 501, 501, 523, 523, 548, 548, 556, 556, 572, 572, 579, 579, 614, 614, 629, 629, 644, 644, 686, 686, 711, 711, 767, 767, 892, 892, 956, 956, 979, 979, 1022, 1022, 1042, 1042, 1058, 1058, 1100, 1100, 1110, 1110, 1142, 1142, 1161, 1161, 1189, 1189, 1256, 1256, 1265, 1265, 1333, 1333, 1529, 1529, 3566, 3566, 3580, 3580], "q = (0, 0, 1/2)": [-425, -425, 76, 76, 100, 100, 132, 132, 136, 136, 154, 154, 155, 155, 163, 163, 202, 202, 206, 206, 216, 216, 220, 220, 228, 228, 256, 256, 297, 297, 306, 306, 334, 334, 360, 360, 374, 374, 396, 396, 409, 409, 415, 415, 455, 455, 468, 468, 493, 493, 498, 498, 525, 525, 535, 535, 567, 567, 584, 584, 599, 599, 613, 613, 632, 632, 664, 664, 676, 676, 680, 680, 757, 757, 892, 892, 952, 952, 992, 992, 1017, 1017, 1042, 1042, 1048, 1048, 1100, 1100, 1119, 1119, 1134, 1134, 1161, 1161, 1202, 1202, 1223, 1223, 1257, 1257, 1326, 1326, 1533, 1533, 3565, 3565, 3570, 3570]}, "dispersion_cm-1": {"(ζ, 0, 0)": {"ζ = 0": [-531, -476, 0, 0, 0, 121, 131, 141, 143, 148, 152, 155, 162, 169, 173, 176, 189, "…", 1532, 3564, 3570, 3571, 3576], "ζ = 1/2*": [-512, -451, 66, 69, 107, 134, 138, 142, 144, 147, 152, 157, 165, 166, 168, "…", 1530, 3563, 3571, 3575, 3576], "ζ = 1": [-493, -446, 86, 99, 118, 130, 133, 133, 138, 157, 158, 158, 162, 170, 172, "…", 1530, 3562, 3573, 3574, 3581]}, "(0, ζ, 0)": {"ζ = 0": [-549, -310, 0, 0, 0, 121, 130, 141, 143, 148, 155, 162, 163, 164, 173, 180, 189, "…", 1537, 3563, 3564, 3570, 3577], "ζ = 1/2*": [-491, -412, 81, 94, 121, 129, 135, 137, 146, 149, 151, 157, 159, 165, 168, "…", 1533, 3563, 3568, 3573, 3577], "ζ = 1": [-493, -446, 86, 99, 118, 130, 133, 133, 138, 157, 158, 158, 162, 170, 172, "…", 1530, 3562, 3573, 3574, 3581]}, "(0, 0, ζ)": {"ζ = 0": [-476, -381, 0, 0, 0, 121, 132, 141, 143, 152, 152, 155, 162, 165, 173, 176, 189, "…", 1534, 3564, 3564, 3570, 3571], "ζ = 1/4*": [-461, -393, 41, 52, 79, 112, 124, 138, 139, 146, 147, 149, 159, 161, 166, "…", 1532, 1533, 3564, 3564, 3570, 3571], "ζ = 1/2": [-425, -425, 76, 76, 100, 100, 132, 132, 136, 136, 154, 154, 155, 155, 163, 163, 202, 202, 206, 206, 216, 216, 220, 220, 228, 228, 256, 256, 297, 297, "…", 1257, 1257, 1326, 1326, 1533, 1533, 3565, 3565, 3570, 3570]}}, "density_of_states": {"bin_width_cm-1": 200, "percent_of_modes": [16, 20, 20, 11, 6, 14, 6, 2, 0, 0, 0, 0, 0, 0, 0, 0, 0, 4], "percent_imaginary": 1.9}, "mean_frequency_cm-1": null, "zero_point_energy_meV_per_atom": null, "vibrational_entropy_J_per_K_mol_atoms": null, "isochoric_heat_capacity_J_per_K_mol_atoms": null}, "structure": {"cell": {"a": 10.422, "b": 7.968, "c": 9.006, "beta": 117.13}, "sites": [["Na", "4e", 0, 0.1337, 0.25], ["Al", "4c", 0.25, 0.25, 0], ["H", "4d", 0.25, 0.25, 0.5], ["H", "8f", -0.0029, 0.3177, 0.9327], ["B", "4e", 0, 0.5312, 0.25], ["P", "8f", 0.2248, 0.0663, 0.6807], ["O", "8f", 0.0678, 0.3656, 0.9022], ["O", "8f", 0.1078, 0.42, 0.2424], ["O", "8f", 0.1624, 0.202, 0.543], ["O", "8f", 0.1771, 0.1092, 0.109], ["O", "8f", 0.1781, 0.098, 0.815]], "relaxed_in": "r²SCAN", "starting_structure": "a measured one from the Crystallography Open Database"}, "ground_state": {"method": "r²SCAN", "program": "our DFT code", "energy_above_hull_meV_per_atom": 0, "magnetic_order": "none"}, "notes_on_the_results": {"notes": ["There are imaginary modes at 6 of the 6 wavevectors that were calculated. The lowest calculated mode is 549i cm⁻¹ at Γ. It has 61% of its kinetic energy on H, 21% on P and 11% on O. H moves furthest. So the crystal would distort at 0 K, unless zero-point motion prevents it. Heat can make such a structure stable, which harmonic phonons can't show.", "The sums over the modes don't count as values, since they need every mode to be real. With every imaginary mode, which is 1.9% of all, taken as a real one of the same size, the sums over the zone give a mean frequency of 712 cm⁻¹, a zero-point energy of 132.5 meV per atom, and at 298 K an entropy of 11.8 and a heat capacity of 13.6 J/(K·mol of atoms). The lowest gap in the spectrum runs from 801 to 884 cm⁻¹."]}, "run_times": {"this_property": ["Our DFT code, r²SCAN single point, 257 runs: from 8 s (36 atoms, 4×4×4 k-mesh) to 82 s (72 atoms, 32 k-points) on 16 vCPUs, summing to 95 min.", "Our DFT code, r²SCAN DFPT permittivity and Born charges with their ground state (36 atoms, 32 k-points, further k-points of its own for the field's response): 18 s on 16 vCPUs (Intel Xeon).", "phonopy, phonon spectrum and thermal properties from given force constants (36 atoms): 16 s on 4 vCPUs (AMD EPYC).", "phonopy, phonon density of states from given force constants (36 atoms): 8 s on 4 vCPUs (AMD EPYC).", "phonopy, phonon dispersion from given force constants (36 atoms): 2 s on 4 vCPUs (AMD EPYC).", "Together these used 25 vCPU-hours."]}}